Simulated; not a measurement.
{"formula": "Ti3Mn2Ag", "space_group": "P4/mmm", "property": "phonon-limited electrical resistivity", "method": {"name": "Harmonic phonons and their coupling to the electrons by linear response in r²SCAN, without spin–orbit coupling, and then the Boltzmann equation, whose result our own script scales to the converged plasma energy", "program": "dft", "known_error": "In our tests it gave 0.35 to 1.6 times the measured resistivities of 37 compounds, and typically 0.85 times."}, "notes": ["Its metals are perfectly ordered here, and a real alloy of them may not be. The resistivity is the ordered model's. Scattering by disorder is left out, and can far outweigh the phonons', so the disordered alloy's may be many times higher.", "The mesh of phonons stands for a supercell 12 Å wide. The electrons' smearing of 0.4 eV, with which the phonons were calculated, can hide a weak charge-density wave. For the sums over the Fermi surface, the phonons and their coupling were interpolated onto a much denser mesh.", "The resistivity that is given without an axis is the inverse of the conductivity's mean over directions, the mean free path is a mean too, and the plasma energy a root mean square.", "In our tests on 20 superconductors, λ in r²SCAN was typically 1.5 times the value inferred from experiment."], "caution": "Some of these results are doubtful; see the notes after them.", "structure": {"cell": {"a": 2.984, "c": 9.746}, "sites": [["Ti", "1a", 0, 0, 0], ["Ti", "2g", 0, 0, 0.2939], ["Mn", "2h", 0.5, 0.5, 0.1573], ["Ag", "1d", 0.5, 0.5, 0.5]], "relaxed_in": "r²SCAN", "starting_structure": "a calculated one from the Open Quantum Materials Database"}, "values": {"resistivity_300K_microohm_cm": 29, "resistivity_by_axis_300K_microohm_cm": {"a": 30, "c": 28}, "resistivity_rise_300K_percent_per_K": 0.38, "resistivity_77K_microohm_cm": 3.9, "resistivity_of_8nm_wire_along_best_of_three_axes_300K_microohm_cm": 45, "current_weighted_mean_free_path_300K_nm": 6.0, "drude_lifetime_300K_fs": 14, "electronic_thermal_conductivity_by_wiedemann_franz_300K_W_per_m_K": 25, "plasma_energy_eV": 3.5, "plasma_energy_by_axis_eV": {"a": 3.4, "c": 3.6}, "root_mean_square_fermi_speed_1e6_m_per_s": 0.37, "states_of_both_spins_at_fermi_level_per_eV_per_atom": 0.5, "electron_phonon_coupling_lambda": 0.32, "transport_electron_phonon_coupling": 0.32, "phonon_energy_below_which_half_of_the_transport_coupling_lies_meV": 22, "phonon_energy_below_which_half_of_the_resistivity_at_77K_lies_meV": 15}, "ground_state": {"method": "r²SCAN", "program": "dft", "energy_above_hull_meV_per_atom": 21, "magnetic_order": "none"}, "notes_on_the_results": {"notes": ["The density of states is averaged over much less than 0.1 eV, and a mean over that range differs from it.", "In μΩ cm, the resistivity is 1207 times the transport coupling, λ_tr, over the square of the plasma energy in eV, times 0.94 for how fully 300 K excites the phonons, and times 1.01 for the rest: the current favours the states that scatter least, and the bands change within kT of the Fermi level. The rise with temperature and the value at 77 K are by Ziman's formula, which at 77 K lay 10 to 80% above the full Boltzmann equation in our tests.", "The wire is a square one along a, the best of three directions at right angles, whose walls scatter every electron diffusely. Wires in other directions may differ: in our two tests on cubic metals, they gave up to 7% more in NiAl, and about twice as much in ReO₃.", "The mean free path isn't scaled to the converged plasma energy, and its convergence with the mesh for the Fermi surface wasn't checked. With an eighth of the points on the mesh for the Fermi surface, the resistivity comes out within 1%, and the wire's differs by under 1%. The full mesh's density of states is within 3% of the converged one. The phonons' own mesh wasn't refined. At q = (0, 0, 0.5), q = (0.5, 0, 0.5) and q = (0.5, 0.5, 0.5) in the reciprocal axes of the cell that is given, where a distortion would double the primitive cell, the phonons are merely interpolated, so an instability there could be missed."]}, "run_times": {"this_property": ["r²SCAN single point, 2 runs (6 atoms): 6 s (128 k-points) and 20 s (1,014 k-points) on 4 vCPUs (Intel Xeon).", "r²SCAN relaxation (6 atoms, 486 k-points, 4 steps): 15 s on 4 vCPUs (Intel Xeon).", "r²SCAN DFPT electron–phonon coupling with its ground state, Boltzmann resistivity and Eliashberg equations (6 atoms, 432 k-points, 16-point q-mesh, 8,192-point fine k- and q-mesh): 15 min on 60 vCPUs (Intel Xeon).", "Together these used 15 vCPU-hours."]}}